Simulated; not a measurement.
{"formula": "NiCuAu", "space_group": "C2/m", "property": "magnetic ground state among collinear orders", "method": {"name": "r²SCAN", "program": "dft", "known_error": "On metals of V to Ni other than oxides and halides in our tests, it told rightly whether a magnet has a net moment or is an antiferromagnet in 82 of 96, made strong magnets' net moments 14% too large on average, and gave moments to 13 of 22 that have no magnetic order. Its competing phases and elements may have used any of our builds. Put on one zero, their energies agreed within 0.13 meV per atom in nine of ten, but about one magnetic run in fifty ended in another state."}, "notes": ["The moments are spins alone, and a site's is that within a sphere whose radius is about 0.4 of its atom's shortest bond.", "The values with spin–orbit coupling rest on a further run, with no atom moved and the spins started along c. All the others leave it out.", "Plain r²SCAN's moments in the antiferromagnetic metals that we tested were about right where the measured ones are large, but 1 to 2 μB too high where those are about 2 μB or less. Plain r²SCAN also gives moments, small or large, to many metals that have no magnetic order."], "caution": "Some of these results are doubtful; see the notes after them.", "values": {"magnetic_order": "antiferromagnetic", "kind_of_order_is_decided_in_this_method": true, "net_moment_μB_per_formula_unit": 0.0, "site_moments_μB": {"Ni": [0.5, -0.5]}, "with_spin_orbit": {"sizes_of_spin_moments_μB": {"Ni": 0.49}}, "without_it_on_the_same_k_points": {"sizes_of_spin_moments_μB": {"Ni": 0.49}}, "list_of_orders": [{"order": "the ground state's order (spins opposed in none of the Ni–Ni pairs at 2.47 Å, none at 2.91 Å, all at 4.74 Å, none at 5.49 Å and all at 5.53 Å)", "energy_meV_per_magnetic_atom": -3.6}, {"order": "parallel spins", "energy_meV_per_magnetic_atom": 0}, {"order": "spins opposed in none of the Ni–Ni pairs at 2.47 Å, all at 2.91 Å, all at 4.74 Å, none at 5.49 Å and all at 5.53 Å", "energy_meV_per_magnetic_atom": 8.7}, {"order": "spins opposed in none of the Ni–Ni pairs at 2.47 Å, all at 2.91 Å, none at 4.74 Å, none at 5.49 Å and none at 5.53 Å (0.3 μB on Ni)", "energy_meV_per_magnetic_atom": 15.0}]}, "structure": {"cell": {"a": 8.67, "b": 3.482, "c": 5.513, "beta": 108.14}, "sites": [["Ni", "4i", 0.1771, 0, 0.081], ["Cu", "4i", 0.1778, 0, 0.5915], ["Au", "4i", 0.5006, 0, 0.2493]], "relaxed_in": "r²SCAN", "starting_structure": "a calculated one from the Alexandria database"}, "ground_state": {"method": "r²SCAN", "program": "dft", "energy_above_hull_meV_per_atom": 89}, "notes_on_the_results": {"notes": ["By their coarse meshes of k-points, the list's energies can be several meV off.", "Spins are parallel out to 4.67 Å, and opposed in all of the Ni–Ni pairs at 4.73 Å and in half at 5.51 Å.", "This is the lowest state found from 14 collinear starts. The list's distances and energies, per Ni, are from rougher runs with fewer k-points, on the structure relaxed from parallel spins. With the two compared states relaxed and with the full k-points, this state lies 6.4 meV per Ni below parallel spins. The list leaves out further states, from +21 up."]}}